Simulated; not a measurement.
{"formula": "EuUO3", "space_group": "Pnma", "property": "band gap", "method": {"name": "HSE06, without phonons or spin–orbit coupling", "program": "our DFT code", "known_error": "In our tests on three rock-salt chalcogenides of divalent europium, HSE06's gap was 1 to 1.5 eV narrower than the measured one, and we have no test on its other compounds."}, "notes": ["With divalent europium this gap depends on the code: VASP's is usually about 0.3 eV narrower than our DFT code's.", "HSE06 with spin–orbit coupling isn't set up here for magnets.", "Spin–orbit coupling, which is left out, splits a partly filled f shell, and may change this gap markedly.", "The remaining notes are on the crystal's structure and ground state.", "r²SCAN can make the volume of a compound of divalent Eu 5% too small.", "The ground state's moments on uranium are the spins alone, without the orbital moments that spin–orbit coupling brings. The real moments on uranium, and their order, may be quite different, or they may vanish.", "r²SCAN puts europium's filled 4f states too high, so the real gap may be much wider than r²SCAN's.", "The ground state's two gaps alone don't show whether spin–orbit coupling has inverted the bands.", "r²SCAN+U can choose the wrong magnetic order, or give one to a crystal that really has none."], "caution": "Some of these results are doubtful; see the notes after them.", "values": {"band_gap_eV": 2.09, "gap_type": "direct", "valence_top_at": "Γ", "conduction_bottom_at": "Γ", "least_direct_gap_eV": 2.09, "band_gap_with_spin_orbit_eV": null, "sizes_of_the_largest_moments_within_atomic_spheres_μB": {"Eu": 6.73, "U": 1.69}}, "structure": {"cell": {"a": 6.151, "b": 8.576, "c": 6.013}, "sites": [["Eu", "4c", 0.0494, 0.25, 0.4853], ["U", "4a", 0, 0, 0], ["O", "4c", 0.4473, 0.25, 0.6246], ["O", "8d", 0.1975, 0.5643, 0.6973]], "relaxed_in": "r²SCAN+U (U = 1 eV on uranium)", "starting_structure": "a calculated one from the Materials Project"}, "ground_state": {"method": "r²SCAN+U", "program": "our DFT code", "energy_above_hull_meV_per_atom": 29, "band_gap_eV": 0.42, "band_gap_with_spin_orbit_eV": 0.15, "magnetic_order": "ferromagnetic"}, "notes_on_the_results": {"notes": ["Both edges belong to the majority spin.", "HSE06's state is the lower of two that were found with the d or f orbitals filled differently, by 1 meV per atom."]}, "run_times": {"this_property": ["Our DFT code, HSE06 single point with band energies, with its SCF unconverged (20 atoms, 24 k-points, bands at 4 k-points, spin-polarised): 3.6 min on 16 vCPUs (Intel Xeon).", "Our DFT code, HSE06 single point with band energies, 2 runs (20 atoms, 24 k-points, bands at 4 k-points, spin-polarised): 28 to 43 min each on 16 vCPUs (Intel Xeon).", "Our DFT code, PBEsol+U single point, 2 runs (20 atoms, 8 k-points, spin-polarised): 47 s to 5.8 min each on 4 vCPUs (Intel Xeon).", "Our DFT code, PBEsol+U search for the lowest filling of the orbitals (20 atoms, 8 k-points, spin-polarised, light settings): 9.1 min on 4 vCPUs (Intel Xeon).", "Together these used 21 vCPU-hours."]}}